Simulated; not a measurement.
{"formula": "MgTi2O5", "space_group": "Cmcm", "property": "phonon spectrum", "method": {"name": "harmonic phonons by finite displacements in r²SCAN", "program": "The DFT code for the forces and phonopy 4.13 for the interpolation, with our own scripts for the force constants and sums", "known_error": "In our tests of r²SCAN on insulators without moments, the highest optical frequency at Γ, without any longitudinal shift, was typically 1.3% from the measured one (91 crystals) and the entropy at 298 K 1.2% (62), with nine in ten within about 6 and 4%, but one soft polar mode was 30% too low."}, "notes": ["The force constants are from frozen waves at 6 distinct wavevectors, on a superlattice that is at least 7 Å across.", "The LO–TO splitting is from Born charges and ε∞ found by perturbation theory with r²SCAN.", "The optical frequencies at Γ are without the shift of the longitudinal modes.", "The sums over the modes are given whether or not the crystal survives to each temperature, and leave out anharmonicity and thermal expansion.", "An instability between the calculated wavevectors could be missed, as could a weak one to a uniform strain.", "The Debye temperature is that of a Debye spectrum with the same mean frequency, and can lie far from the usual one, which rests on the sound waves.", "The dispersion's lines are in the reciprocal axes of the conventional cell, and run from Γ up to the wave that doubles the primitive cell. A point with * is interpolated, which is least sure for the lowest branches, and can make a real mode imaginary. At ζ = 0 the longitudinal modes have their shift for that direction. On a superlattice under 10 Å across, a low mode with * can be off by half or more, as one was in our test of HfVGe. Here the interpolation may well make the lowest modes too soft.", "Wavevectors q are in the reciprocal axes of the conventional cell. After ≡ comes the shortest equivalent one.", "The remaining notes are on the crystal's structure and ground state.", "A crystal with this formula and space group has been made, but this one began from another, predicted structure, and needn't have the same arrangement of atoms.", "In a wide-gap oxide of Ti, V, Nb, Ta, Mo or W, the gap in r²SCAN is typically 0 to 15% below the measured edge of absorption, by our tests."], "caution": "Some of these results are doubtful; see the notes after them.", "structure": {"cell": {"a": 3.702, "b": 9.998, "c": 11.325}, "sites": [["Mg", "4c", 0, 0.1035, 0.25], ["Ti", "8f", 0, 0.2025, 0.5983], ["O", "4c", 0, 0.7002, 0.25], ["O", "8f", 0, 0.0387, 0.6285], ["O", "8f", 0, 0.2383, 0.0773]], "relaxed_in": "r²SCAN", "starting_structure": "a calculated one from the Materials Project"}, "values": {"has_imaginary_modes": false, "highest_frequency_cm-1": 1063, "optical_frequencies_at_gamma_cm-1": [87, 99, 103, 123, 141, 141, 144, 180, 200, 209, 211, 227, 250, 267, 270, 279, 283, 300, 318, 337, 349, 361, 390, 398, 412, 422, 425, 436, 439, 456, 469, 508, 514, 523, 529, 549, 633, 637, 639, 642, 696, 924, 960, 965, 983], "highest_longitudinal_frequency_at_gamma_cm-1": 1063, "frequencies_at_zone_boundary_cm-1": {"q = (0, 0, 1/2)": [43, 43, 73, 73, 103, 103, 130, 130, 146, 146, 179, 179, 206, 206, 237, 237, 275, 275, 275, 275, 308, 308, 358, 358, 389, 389, 405, 405, 428, 428, 431, 431, 495, 495, 519, 519, 539, 539, 624, 624, 640, 640, 700, 700, 950, 950, 977, 977], "q = (1, 0, 0) ≡ (0, 1, 0)": [48, 62, 72, 99, 114, 128, 159, 166, 167, 170, 189, 192, 203, 206, 209, 258, 259, 267, 272, 293, 295, 300, 307, 321, 362, 381, 414, 416, 420, 422, 429, 436, 483, 490, 494, 517, 522, 529, 549, 600, 620, 629, 637, 643, 954, 989, 1017, 1056], "q = (1, 0, 1/2) ≡ (0, 1, 1/2)": [66, 66, 103, 103, 131, 131, 143, 143, 176, 176, 182, 182, 192, 192, 242, 242, 244, 244, 287, 287, 296, 296, 345, 345, 354, 354, 406, 406, 428, 428, 440, 440, 473, 473, 510, 510, 539, 539, 570, 570, 624, 624, 640, 640, 970, 970, 1038, 1038], "q = (1/2, 1/2, 0)": [90, 95, 100, 126, 133, 151, 161, 164, 196, 197, 208, 241, 243, 248, 267, 290, 301, 303, 318, 332, 342, 349, 363, 386, 388, 389, 403, 410, 410, 412, 424, 445, 474, 475, 476, 476, 513, 517, 555, 563, 722, 724, 736, 737, 934, 935, 968, 968], "q = (1/2, 1/2, 1/2)": [92, 92, 112, 112, 138, 138, 174, 174, 188, 188, 217, 217, 250, 250, 278, 278, 318, 318, 323, 323, 357, 357, 361, 361, 377, 377, 407, 407, 416, 416, 433, 433, 462, 462, 492, 492, 510, 510, 562, 562, 723, 723, 736, 736, 935, 935, 968, 968]}, "dispersion_cm-1": {"(ζ, 0, 0)": {"ζ = 0": [0, 0, 0, 87, 99, 103, 123, 141, 141, 144, 180, 200, 211, 211, 227, 251, 267, 270, 279, 283, 300, 318, 337, 349, 361, 390, 398, 412, 425, 436, 439, 456, 469, 477, 508, 514, 523, 529, 633, 637, 639, 642, 696, 800, 924, 960, 965, 983], "ζ = 1/2*": [63, 110, 111, 119, 139, 150, 153, 177, 178, 196, 214, 236, 242, 246, 256, 297, 302, 316, 319, 337, 338, 343, 364, 387, 388, 388, 409, 410, 410, 412, 416, 444, 474, 475, 477, 477, 510, 521, 559, 563, 722, 723, 736, 737, 934, 935, 967, 968], "ζ = 1": [48, 62, 72, 99, 114, 128, 159, 166, 167, 170, 189, 192, 203, 206, 209, 258, 259, 267, 272, 293, 295, 300, 307, 321, 362, 381, 414, 416, 420, 422, 429, 436, 483, 490, 494, 517, 522, 529, 549, 600, 620, 629, 637, 643, 954, 989, 1017, 1056]}, "(0, ζ, 0)": {"ζ = 0": [0, 0, 0, 87, 99, 103, 123, 141, 141, 144, 180, 200, 209, 211, 227, 250, 267, 270, 279, 300, 315, 318, 338, 349, 361, 390, 398, 412, 422, 436, 439, 452, 456, 469, 508, 523, 529, 547, 549, 633, 637, 639, 642, 696, 924, 960, 983, 1063], "ζ = 1/2*": [30, 47, 85, 88, 107, 121, 128, 138, 148, 163, 188, 197, 201, 209, 215, 261, 263, 270, 277, 287, 296, 321, 332, 337, 358, 393, 398, 413, 417, 422, 436, 447, 461, 488, 509, 511, 529, 539, 549, 623, 630, 637, 643, 646, 942, 976, 1003, 1060], "ζ = 1": [48, 62, 72, 99, 114, 128, 159, 166, 167, 170, 189, 192, 203, 206, 209, 258, 259, 267, 272, 293, 295, 300, 307, 321, 362, 381, 414, 416, 420, 422, 429, 436, 483, 490, 494, 517, 522, 529, 549, 600, 620, 629, 637, 643, 954, 989, 1017, 1056]}, "(0, 0, ζ)": {"ζ = 0": [0, 0, 0, 87, 103, 107, 123, 141, 141, 149, 180, 200, 209, 211, 227, 250, 267, 270, 279, 283, 300, 318, 337, 361, 361, 390, 412, 422, 425, 436, 439, 440, 469, 508, 514, 523, 529, 549, 609, 637, 639, 642, 696, 702, 945, 960, 965, 983], "ζ = 1/4*": [21, 39, 48, 75, 95, 123, 125, 132, 136, 158, 168, 202, 202, 208, 230, 246, 270, 271, 278, 280, 302, 315, 346, 360, 369, 393, 406, 424, 425, 427, 433, 436, 481, 504, 516, 522, 532, 546, 614, 635, 638, 642, 697, 702, 946, 955, 970, 982], "ζ = 1/2": [43, 43, 73, 73, 103, 103, 130, 130, 146, 146, 179, 179, 206, 206, 237, 237, 275, 275, 275, 275, 308, 308, 358, 358, 389, 389, 405, 405, 428, 428, 431, 431, 495, 495, 519, 519, 539, 539, 624, 624, 640, 640, 700, 700, 950, 950, 977, 977]}}, "density_of_states": {"bin_width_cm-1": 100, "percent_of_modes": [5, 18, 14, 18, 19, 9, 4, 5, 0, 7, 1]}, "mean_frequency_cm-1": 401, "mean_frequency_by_element_cm-1": {"Mg": 298, "Ti": 358, "O": 439}, "debye_temperature_of_the_mean_frequency_K": 770, "widest_gap_cm-1": 122, "branch_groups": [{"branches": 44, "range_cm-1": [0, 800], "kinetic_energy_percent": {"O": 61, "Ti": 25, "Mg": 14}}, {"branches": 4, "range_cm-1": [922, 1063], "kinetic_energy_percent": {"O": 78, "Ti": 22}}], "zero_point_energy_meV_per_atom": 74.6, "vibrational_free_energy_meV_per_atom": {"50 K": 74, "100 K": 73, "200 K": 65, "298 K": 51, "600 K": -29, "1000 K": -189}, "vibrational_entropy_J_per_K_mol_atoms": {"50 K": 1.1, "100 K": 4.0, "200 K": 11.2, "298 K": 17.6, "600 K": 32.1, "1000 K": 44.1}, "isochoric_heat_capacity_J_per_K_mol_atoms": {"50 K": 2.3, "100 K": 6.8, "200 K": 14.1, "298 K": 18.1, "600 K": 22.7, "1000 K": 24.0}, "isochoric_specific_heat_at_298_K_J_per_g_K": 0.726, "mean_on_site_force_constant_N_per_m": {"Mg": 151, "Ti": 513, "O": 242}, "rms_displacement_along_one_axis_at_298_K_Å": null, "rms_displacement_along_one_axis_at_0_K_Å": null, "rms_displacement_by_axis_at_298_K_Å": null}, "measured": ["Measured: heat capacity 18.4 J/(K·mol of atoms) (298.15 K).", "Measured: heat capacity 147 J/(mol K) (298.15 K).", "Measured: heat capacity 146.86 J/(mol K) (298 K, low-temperature calorimetry).", "Measured: highest zone-centre phonon 784 cm⁻¹ (at room temperature, by Raman spectroscopy, on a powder).", "Measured: standard entropy 135.6 J/(mol K), or 16.95 J/(K·mol of atoms) (orthorhombic, 298 K).", "Measured: standard entropy 135.6 J/(mol K) (orthorhombic, 298 K)."], "ground_state": {"method": "r²SCAN", "program": "dft", "energy_above_hull_meV_per_atom": 105, "magnetic_order": "none"}, "notes_on_the_results": {"notes": ["No mode is imaginary at the wavevectors that were calculated. Between them the interpolation dips to 26i cm⁻¹ in a few modes, which is probably its own error.", "The zone's boundary is listed only where a wave doubles the cell. The softest mode there has 47% of its kinetic energy on Ti, 39% on O and 14% on Mg, and moves the atoms mostly along b.", "The displacements are unsettled and may be far off, and the sums at 50 to 200 K are less sure than the rest, since they rest on the longest waves, which the interpolation makes too soft.", "The remaining notes are on the crystal's structure and ground state.", "The crystal lies 105 meV per atom above another structure of this formula, one from the Materials Project in space group Cmcm too but with its atoms arranged differently."]}, "run_times": {"this_property": ["r²SCAN single point (16 atoms, 96 k-points): 8 s on 4 vCPUs (AMD EPYC).", "r²SCAN single point, 65 runs: from 6 s (16 atoms, 96 k-points) to 29 s (32 atoms, 48 k-points) on 16 vCPUs, summing to 14 min.", "r²SCAN DFPT permittivity and Born charges with their ground state (16 atoms, 48 k-points, further k-points of its own for the field's response): 12 s on 16 vCPUs (AMD EPYC).", "phonopy, phonon spectrum and thermal properties from given force constants (16 atoms): 5 s on 4 vCPUs (AMD EPYC).", "phonopy, phonon density of states from given force constants (16 atoms): 3 s on 4 vCPUs (AMD EPYC).", "phonopy, phonon dispersion from given force constants (16 atoms): 2 s on 4 vCPUs (AMD EPYC).", "Together these used 3.9 vCPU-hours."]}}